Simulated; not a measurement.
{"formula": "Hg2Cd3SeS4", "space_group": "I-4m2", "property": "barrier to an ion's migration", "of": {"ion": "Cd", "charge": 2, "mechanism": "interstitial", "path": "the easiest"}, "method": {"name": "r²SCAN+rVV10 in a supercell, on paths from nudged elastic bands in the learned potential PET-MAD", "program": "The DFT code, with UPET 0.3.1 and ASE 3.30 for the paths", "known_error": "For insulators' own interstitials we have compared only four barriers with measurements, and plain r²SCAN was 0.2 to 0.4 eV too low for F in three fluorites, and 0.06 for Ag in AgBr."}, "notes": ["The barrier is the least energy, above the lowest form of one isolated interstitial, at which the hops that were found join into an endless path. The energy to make the interstitial, its binding to other defects, and zero-point motion are left out.", "The supercell has 90 atoms and repeats every 12.6 Å, with the crystal's lattice held. The interstitial is made by adding Cd²⁺, against a uniform background charge, so no polaron goes with it.", "The potential's own figures, the hops' lengths, the neighbours at the saddle and the size corrections come from structures that the learned potential PET-MAD relaxed and DFT didn't. The potential was trained on r²SCAN, and has no notion of charge.", "Each energy has its own size correction, for the strain between the defect and its periodic copies, which the potential finds in a cell of 180 atoms.", "The search follows a limited number of forms and hops, and can miss a lower path.", "Fixed settings of the search for hops, unless a run says otherwise: BFGS relaxes the defect's forms to 0.015 eV/Å or for 150 steps, whichever comes first. Each hop is first relaxed halfway along, in up to 5 of the roomiest ways past the atoms in between. Only hops that may bear on a barrier, and a few more, get a band, by one of those ways. Another way gets one only if its middle lies below that band's top, so a lower way can be missed. A band starts with 5 to 9 images between its ends, and has springs of 1 eV/Å² and the improved tangent. FIRE moves it to 0.3 eV/Å or for 25 steps, and then, with its top image climbing and looser limits for the others, to 0.04 eV/Å or for 80 steps. A band that passes a resting place is split there. A top image that hasn't settled is then moved on its own, by BFGS. A hop is given up if its ends relax to other places, if over 0.12 eV/Å is left on its top image, or if an atom jumps over 2.2 Å between images. In a larger cell BFGS relaxes each form and saddle to 0.01 eV/Å or for 110 steps, with a saddle kept from moving along its unstable mode, or along its band if none is found. It counts as lost there if its fastest atom's distance to one of its 4 nearest neighbours changes by over 0.3 Å. Any band still running 120 minutes into the search is stopped, and so is any relaxation at 180 minutes.", "Fixed settings of the denser bands in PET-MAD: up to 12 hops that still have no saddle, and may decide the easiest path or the barrier that was asked for, get such bands from two starts, and keep the lower. Those have 7 to 35 images between their ends, whatever number the run has set, and springs of 5 eV/Å². FIRE moves them whole for up to 250 steps, and only then do their top images climb, by BFGS. They are given up 220 minutes into the search, and in this potential the search's other two limits on time are 180 minutes longer than usual.", "Fixed settings of DFT's correction of a hop: it takes up to 10 quasi-Newton steps, which start from the potential's force constants and move no atom over 0.2 Å. They end once the next is predicted to change the energy by under 0.02 eV, or 0.06 after the last that is allowed, and that change is added. A saddle whose first forces reach 0.15 eV/Å (rms) is also tested by a step off it, if any step is left.", "The values leave out spin–orbit coupling."], "caution": "Some of these results are doubtful; see the notes after them.", "values": {"barrier_eV": 0.36, "path_crosses_the_crystal": "in the ab plane", "hops_calculated_in_DFT": [{"between": "form A and form B", "length_Å": 2.37, "saddle_above_the_lowest_form_eV": 0.36}], "energy_above_the_lowest_form_eV": {"form A": 0.0, "form B": 0.27}, "neighbours_of_the_moving_ion": {"at_the_limiting_saddle": "1 S at 2.44 Å and 2 Se at 2.55 to 2.68 Å", "nearest_other_atom_there": "S at 3.15 Å", "nearest_S_there_had_they_not_moved": "2.26 Å"}, "size_correction_in_the_barrier_eV": 0.08, "by_the_learned_potential_alone": {"barrier_eV": 0.37, "energies_along_the_limiting_hop_without_size_correction_eV": [0.0, 0.12, 0.14, 0.23, 0.29, 0.22, 0.2], "limiting_hop_bows_by_Å": 0.5}}, "structure": {"cell": {"a": 4.186, "c": 29.56}, "sites": [["Hg", "4e", 0, 0, 0.1953], ["Cd", "2a", 0, 0, 0], ["Cd", "4e", 0, 0, 0.4029], ["Se", "2c", 0, 0.5, 0.25], ["S", "4f", 0, 0.5, 0.0486], ["S", "4f", 0, 0.5, 0.6455]], "relaxed_in": "r²SCAN+rVV10", "starting_structure": "a calculated one, made by putting other elements into a structure from the Materials Project or the Crystallography Open Database and relaxing it with the learned potential PET-OMat"}, "ground_state": {"method": "r²SCAN+rVV10", "program": "dft", "energy_above_hull_meV_per_atom": 20, "magnetic_order": "none"}, "notes_on_the_results": {"notes": ["As the potential relaxes it, without DFT, the interstitial can rest in several forms. Form A is at (0.50, 0.00, 0.24), with 4 Se at 2.79 to 2.86 Å, 2 S at 2.83 to 3.03 Å and 4 Hg at 3.06 to 3.45 Å (3 atoms of Hg have moved up to 1.2 Å). Form B, which is 0.25 eV higher, is at (0.50, 0.50, 0.20), with 2 S at 2.59 Å and 2 Se at 2.61 to 2.66 Å. Form C, which is 0.32 eV higher, is at (0.30, 0.50, 0.33), with 2 S at 2.46 Å, 1 Se at 2.68 Å and 1 Hg at 2.95 Å (1 atom of Hg has moved 2.1 Å). Form D, which is 0.38 eV higher, is at (0.00, 0.00, 0.14), with 2 S at 2.36 Å and 1 Hg at 3.01 Å (1 atom of Hg has moved 1.5 Å).", "For the lowest interstitial, the limiting saddle and the other form, DFT's energy is that of a structure which the potential relaxed and DFT didn't, since DFT's forces on it were already small.", "On the potential's interstitial and saddle, r²SCAN+rVV10 found forces of 0.04 eV/Å (rms), for which the change from relaxing, under 0.02 eV, was only estimated.", "Of 7 candidate hops, the potential has a finished band for 6. The search dropped 1 of the 7 beforehand, for lying over about 5 eV halfway or for sliding to another resting place. With no correction for the cell's size, it has the limiting hop's top at 0.29 eV. The lowest hops that this calculation left to the potential are one from form B to form C, of 2.52 Å, with its top at 0.39 eV; one from form C to form C, of 2.47 Å along a, at 0.56 eV; one from form C to form C, of 1.72 Å along a, at 0.61 eV.", "No barrier is given for all three directions, since in the learned potential PET-MAD the extra Cd takes a site of Hg and pushes that atom out, which would then move on in its place.", "In the supercell the potential has 0.29 eV for the saddle that limits its own easiest path, and on the same structures, with no atom moved, a second potential, PET-OMat, has 0.20 eV.", "The remaining notes are on the crystal's structure and ground state.", "In r²SCAN+rVV10, a gap as narrow as this crystal's is often half the real one, or less."]}, "run_times": {"this_property": ["The learned potential PET-MAD, relaxations and nudged elastic bands for an interstitial's hops, then single points of the smaller cell in PET-OMat (91 atoms, at least 6 paths, minima and saddles relaxed again with 181 atoms): 26 min on 16 vCPUs (AMD EPYC).", "The learned potential PET-MAD, finite-difference Hessian to precondition DFT's steps, 3 runs (91 atoms): 95 to 99 s each on 4 vCPUs (AMD EPYC), summing to 4.9 min.", "r²SCAN+rVV10 single point, 3 runs (91 atoms, 4 k-points, charged cell): 38 to 44 s each on 16 vCPUs (AMD EPYC), summing to 2.0 min.", "Together these used 7.9 vCPU-hours."]}}